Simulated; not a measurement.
{"formula": "MnRh5Pt2", "space_group": "I4/mmm", "property": "altermagnetism and spin splitting", "method": {"name": "r²SCAN", "program": "dft", "known_error": "Its classing of a given order agreed with a second analysis for all 137 antiferromagnets in our tests, so it is as sure as the calculated order and structure."}, "notes": ["In the calculated order, spins are opposed in half of the Mn–Mn pairs at 3.83 Å and in all at 5.42 Å. The real crystal's pattern can be another.", "The values leave out spin–orbit coupling.", "The remaining notes are on the crystal's structure and ground state.", "r²SCAN can give a metal moments that are too large, or that the real one lacks, and can choose the wrong order."], "caution": "The crystal's structure or ground state is in some doubt; see the notes after the results.", "structure": {"cell": {"a": 3.831, "c": 15.361}, "sites": [["Mn", "2a", 0, 0, 0], ["Rh", "2b", 0, 0, 0.5], ["Rh", "8g", 0, 0.5, 0.1208], ["Pt", "4e", 0, 0, 0.2511]], "relaxed_in": "r²SCAN", "starting_structure": "a calculated one from the Alexandria database"}, "values": {"is_altermagnet": false, "largest_spin_moment_within_a_sphere_μB": 3.64}, "ground_state": {"method": "r²SCAN", "program": "dft", "energy_above_hull_meV_per_atom": 91, "magnetic_order": "antiferromagnetic", "kind_of_order_is_decided_in_this_method": false}, "notes_on_the_results": {"notes": ["It isn't an altermagnet, since a translation takes one spin's atoms to the other's, which makes the two spins' bands the same at every k-point. None of the orders that were searched is one.", "The remaining notes are on the crystal's structure and ground state.", "The magnetic order is undecided, since the lowest states are too close to rank with confidence."]}}